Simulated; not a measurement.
{"fragment": "H2", "formula": "H2", "covered_by": "Si*, 12 in the cell, or 8.8 a nm²", "face": "C54-TiSi₂(111)", "about": "Part of a network of reactions for the thermal atomic layer deposition of TiSi2 on itself. The slab was cut from the crystal at rev-vdW-DF2's lattice (a = 4.805, b = 8.267, c = 8.541 Å), and is 6.9 Å thick, with its lowest 42% of atoms held and Si outermost. In rev-vdW-DF2 it had the lowest surface energy of 26 endings of 9 low-index faces that aren't polar, each in its smallest cell, at chemical potentials midway between those of the film's equilibria with its two neighbouring solids. In rev-vdW-DF2's tests of this slab with Cl, CO and an adatom, a finer k-mesh than the energies' moved an energy of adsorption by up to 0.01 eV (1.1%), a wider cell (where the site was the same) by 0.006 eV (0.5%), and more held layers by 0.04 eV (3.5%), where the percentages are of those energies' mean size. The film is taken to be this form of the crystal, though it may grow in another, or be amorphous.", "method": "Plane-wave PAW DFT in our DFT code. rev-vdW-DF2 made the structures and vibrations, from starts that learned potentials proposed, and r²SCAN+rVV10, optB88-vdW and RPBE are single points on those structures. optB88-vdW is close kin to rev-vdW-DF2, so their agreement shows little. RPBE has no dispersion, so it binds large fragments too weakly, to the slab and to each other. A star marks what is adsorbed. Energies are electronic, with no zero-point energy unless they say so. PET-MAD ran with D3 dispersion. The slab is Ti24Si48, with its lowest 30 atoms held, in a cell of 1.36 nm² by 25 Å, with a dipole correction. Its k-mesh is 2×2 shifted for structures and 3×3 for energies, which are extrapolated from a Gaussian smearing of 0.2 eV. Each energy had a search for lower electronic states. rev-vdW-DF2's also tested for a magnet, and the other methods have spin only where it found one. In a bond or a structure the slab's atoms are marked (s) and the layer's (l), and z is from the slab's highest atom under the layer alone. Atoms count as bonded within 1.22 times the sum of their covalent radii plus 0.1 Å, and hollows of different stacking aren't told apart. Wavenumbers are with the slab held still, so by the reduced mass the stretch of a bond to one of its atoms is too low, by up to about half where that atom is much the lighter. The layer is held still too, so the stretch of a heavy atom's bond to one of its light atoms can be several times too low. The layer serves as the surface. Its atoms stay near their places in the lowest arrangement found in which all touch the slab, and none of the slab's moves by over about 1.8 Å. Each energy is taken against that layer alone. Whatever the equation names is added to the whole layer. Whether such a layer would form, or last at a process's temperature, isn't tested here.", "the_layer_alone_in_rev-vdW-DF2": {"copies_by_their_bonds": {"Si to 4 Si and 2 Ti": 6, "Si to 2 Si and 1 Ti": 6}, "contacts_of_bonding_length_between_copies": {"Si–Si": 12}, "it_rebuilds_the_face": "It moves atoms of the slab by up to about 1.2 Å."}, "known_errors": ["Against 9 binding energies of H, O and small molecules on Ru, Rh and Ir, derived from measurements, the mean absolute error was 0.33 eV (29% of the mean size) in rev-vdW-DF2, 0.49 (43%) in r²SCAN+rVV10, 0.33 (29%) in optB88-vdW and 0.29 (25%) in RPBE. In rev-vdW-DF2, all of them were too strong. RPBE's error is mostly that of NH₃ and two alkanes, which it binds too weakly or not at all. In rev-vdW-DF2, 7 differences between them of over 0.2 eV (0.61 on average) were 25% off, and 100% had the right sign. So rev-vdW-DF2 missed our pass mark (0.2 eV and 25%, with differences under 50% off and 85% right in sign). Trends between faces are barely tested. No measured case had a halogen, a precursor or a large ligand, or was on Mo or a compound.", "That check is of clean faces. Among spectators only two values were checked, water's binding among O on Ru and CO's barrier to burning among O on Rh (with 0.44 of a layer, against the measured 0.5), and the mean absolute error was 0.18 eV (20% of the mean size) in rev-vdW-DF2, 0.33 (37%) in r²SCAN+rVV10, 0.18 (21%) in optB88-vdW and 0.27 (30%) in RPBE. These are too few for a pass.", "A lower arrangement may exist. A fragment that is no step's reactant has seldom had such a start.", "Of 161 random states and tops on covered faces, a search twice as long from another seed found one lower by over 0.1 eV for 29 (18%), by 1.12 eV at most, and only a higher one for 25. It found one for 1 of the 2 that had none.", "In 14 random cases with no spin in the narrower cells, VASP's r²SCAN+rVV10 gave the saddles' heights over their two ends within 0.008 eV of this program's on average (1.0% of their mean size), and 0.04 eV at worst."], "search": "The learned potential PET-MAD relaxed 40 starts, and then 16 changes to the lowest. The starts brought the free molecule down onto the layer, so a lower form may lie behind a barrier. Another learned potential relaxed the lowest again, with more starts. DFT relaxed 5 of the proposed structures.", "reaction": "H2(g) → H2*", "its_energy_eV": {"covered": {"rev-vdW-DF2": -0.06, "r²SCAN+rVV10": -0.04, "optB88-vdW": -0.07, "RPBE": 0.02, "range": "0.09 eV, of values near zero (0.03 eV without RPBE)", "signs": "too near zero to tell"}, "clean": {"rev-vdW-DF2": -0.05, "r²SCAN+rVV10": -0.05, "optB88-vdW": -0.07, "RPBE": 0.01}}, "rise_from_the_clean_face_eV": {"rev-vdW-DF2": -0.01, "r²SCAN+rVV10": 0.0, "optB88-vdW": -0.01, "RPBE": 0.01, "range": "0.02 eV, of values near zero (0.01 eV without RPBE)", "signs": "too near zero to tell"}, "in_rev-vdW-DF2": {"bonded": "no bond to the slab", "bonded_on_the_clean_face": "no bond to the slab", "bonds_to_the_slab_Å": "none, and the nearest contact is 3.52 Å", "own_bonds_Å": {"H1–H2": 0.75}, "bader_charge_e": -0.01, "bader_charges_e": {"H1": -0.01, "H2": -0.01}, "work_function_eV": {"the_layer_alone": 5.03, "with_it": 5.02}, "wavenumbers_cm-1": "55i 72 105 134 152 4271", "structure_Å": "H1 0.00 0.00 3.73; H2 0.70 -0.12 3.47"}, "run_times": ["a search for a fragment's layers with the learned potential PET-MAD (102 atoms): 2,171 s on 16 vCPUs (AMD EPYC).", "anneals by molecular dynamics, and relaxations with a learned potential, and not DFT (84 atoms): 143 s on one shared H100.", "relaxations with a learned potential, and not DFT, 2 runs (84 to 86 atoms): 1 to 5 s each on one shared H100.", "rev-vdW-DF2 relaxation of a slab in our DFT code, 7 runs (84 to 86 atoms): 62 to 272 s each on 16 vCPUs (AMD EPYC, Intel Xeon).", "rev-vdW-DF2 single point on a slab in our DFT code, with a search for lower electronic states, 4 runs (84 to 86 atoms): 19 to 446 s each on 16 vCPUs (AMD EPYC, Intel Xeon).", "a search for a fragment's poses with the learned potential PET-MAD (86 atoms): 122 s on 16 vCPUs (AMD EPYC).", "r²SCAN+rVV10 single point on a slab in our DFT code, with a search for lower electronic states, 2 runs (84 to 86 atoms): 125 to 166 s each on 16 vCPUs (AMD EPYC).", "optB88-vdW single point on a slab in our DFT code, with a search for lower electronic states, 2 runs (84 to 86 atoms): 71 to 90 s each on 16 vCPUs (Intel Xeon).", "RPBE single point on a slab in our DFT code, with a search for lower electronic states, 2 runs (84 to 86 atoms): 50 to 77 s each on 16 vCPUs (AMD EPYC, Intel Xeon).", "rev-vdW-DF2 force constants of an adsorbate by finite differences in our DFT code (86 atoms): 158 s on 16 vCPUs (AMD EPYC)."]}